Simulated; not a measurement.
{"defect": "a dangling bond on Ga, backed by two As and one O", "passivant": "SH", "place": "0.3 Å into the In₀.₅Ga₀.₅As from interface 2, the lower cation-terminated (001) face of In₀.₅Ga₀.₅As under Al₂O₃", "stack": "Al₂O₃ on cation-terminated In₀.₅Ga₀.₅As(001)", "series": ["one dangling bond's passivants (at H122, a dangling bond on Ga, backed by two As and one O) in a stack of Al₂O₃ on cation-terminated In₀.₅Ga₀.₅As(001), by the passivant", "SH on the dangling bonds in a stack of Al₂O₃ on cation-terminated In₀.₅Ga₀.₅As(001)"], "model": "The clean cell has 262 atoms and is 11.8 × 11.7 Å in the plane. It repeats 19 Å of In₀.₅Ga₀.₅As and 13 Å of amorphous Al₂O₃, with no vacuum. The cell is a periodic stack of 19 Å of In₀.₅Ga₀.₅As(001), at its own r²SCAN lattice in the plane, and 13 Å of amorphous Al₂O₃, of about 3.2 g/cm³. The alloy is ordered, with In and Ga in alternate planes that are normal to the interface. The channel's two faces have 19 In–O, 14 Ga–O and 2 Ga–H bonds. The film has just enough oxygen to close every shell. The learned potentials NEP89 and PET-MAD melted the film and cooled it over about 140 ps, with restraints that kept the faces' chosen bonds, the layers and a small dipole, and kept it from crystallising. It was chosen from several such quenches for a clean gap and a weak field in the channel, in r²SCAN. r²SCAN made and undid 12 defects in it, to let it settle, and relaxed its atoms and its period. A real interface has many local structures, and this is only one model. The disorder of so small a cell leaves a built-in field of about 0.5 V/nm in the film, in HSE06, which shifts its levels with depth.", "method": "Plane-wave PAW DFT in our DFT code, with waves that fade out about a cutoff of 510 eV and end at 561, the one k-point (¼, ¼, ¼) and 0.01 eV of Gaussian smearing. The meta-GGA r²SCAN and the screened hybrid HSE06 each relaxed all the atoms, at a fixed lattice. The learned potential PET-MAD, which knows no charge, relaxed 11 starts of the bare defect and 86 with the passivant, and proposed their forms. Rough neutral single points, and then the relaxed states' orbitals, suggested which charges could be stable with the Fermi level between about -1.6 and 2.5 eV on HSE06's scale below. No charge past ±4 was tried, nor past ±2 in a cell that differs from the clean one only by an O atom or an added H. r²SCAN relaxed the likeliest forms, and any that were built by rule, with the charge +1, 0 or −1 when bare and +2, +1, 0, −1 or −2 with the passivant. In each charge that the passivated one held, it also relaxed any new form among the lowest two that another learned potential found from those forms and 32 or more distortions. For the passivated defect that search had two rounds, whose starts and forms are counted together, repeats included. The second had more and other distortions, and handed up to twice as many forms to r²SCAN. HSE06 relaxed the lowest of them, and further starts. Each charge's lowest state was then solved again with a free spin and a search for lower electronic states. A charge counts only if it stays at the defect, and its periodic images are removed by this study's own solution of Komsa and Pasquarello's model for layered dielectrics. The single points are only of the charges that HSE06 holds. So small a cell can't show a shallow level. A layer's band edges are calculated apart, in the same functional on a k-mesh, and lined up by the potential at its inner atoms. They are the bulk material's, and lack a thin layer's confinement, though a monolayer's are those of the lone sheet. A crystal's have r²SCAN's shift from spin–orbit coupling, which nothing else has, and a glass's lie in the tails of its bands. No energy has vibrations or temperature.", "known_errors": "Against 10 measured activation energies of H₂'s reaction with dangling bonds and of the H's loss, with zero-point terms, HSE06 was 0.35 eV off on average (16% of their size). That missed our marks, but beat predicting no change between like cases. The others' mean misses were: HISS 0.36 eV (17%), r²SCAN 0.39 eV (18%). At the Si and Ge of a channel, its barriers counted from H₂ in the gas were on average 0.33 eV too low (21%), and its energies to free an H atom 0.48 eV too high (18%). Some of the measured barriers count from H₂ dissolved in the oxide, which could move that first error by 0.1 eV (6%) either way. Those are all in Si, SiGe, SiC or SiO₂, and no other material's, passivant's or step's energy was checked. r²SCAN's anharmonic X–H stretches were on average 2.6% from 12 measured ones, some of them on free surfaces. That failed our check, as it did no better between like cases than predicting no change. Against 10 measured levels of dangling bonds at Si and SiC under SiO₂, HSE06 was 0.58 eV off on average (28% of the gap). That failed our check, as it did no better between like cases than predicting no change. On Si its +1/0 levels were on average 0.31 eV too low (28%), and its 0/−1 levels 0.13 eV too high (12%). On SiC those of a C adatom over a second-layer C, which may not be the measured centre, were 2.01 eV too high (62%). Against 46 measured levels of main-group defects in bulk crystals, placed in the middle of such stacks' channels, HSE06 gave a value for 43, and was 0.13 eV off on average (7% of the gap). That missed our marks, but beat predicting no change between like cases. Against 24 measured levels of transition metals placed likewise, HSE06 was 0.18 eV off on average (13% of the gap). That passed our check. Against 9 measured levels in insulators, which are less surely assigned, HSE06 gave a value for 7, and was 0.54 eV off on average (8% of the insulator's calculated gap), mostly too low. That missed our marks, but beat predicting no change between like cases. Against 36 measured valence offsets at insulators, HSE06 was 0.73 eV off on average (36% of their size), mostly too low. That missed our marks, but beat predicting no change between like cases. HSE06's isotropic hyperfine couplings were a median of 22% from 9 measured ones. That missed our marks, but beat predicting no change between like cases. This stack's HSE06 barrier for holes from In₀.₅Ga₀.₅As into amorphous Al₂O₃, as a mean over its interfaces, is 0.50 eV (19%) under one laboratory's measurement. This stack's HSE06 barrier for electrons from the valence edge of In₀.₅Ga₀.₅As into amorphous Al₂O₃, as a mean over its interfaces, is 0.08 eV (2%) under the median of 2 laboratories' measurements. A 4×4 k-mesh moved r²SCAN's formation energies of seven defects by up to 0.03 eV (about 1%) in a stack on Si that is 12 Å wide, and a Si vacancy's by 0.18 eV (about 5%) in one of 11 Å. The search for forms had one round unless the method says two, and it can miss a lower one, above all in a glass. After one round, a harder search put some charge over 0.1 eV lower in r²SCAN in 18 of 70 random defects, by 0.55 eV on average (19% of those formation energies) and up to 1.3. After two, a third round did so in 8 of 50 others, by 0.47 eV on average (23% of those formation energies) and up to 1.0. A state with fewer than two unpaired electrons had our DFT code's light search for lower electronic states, and its standard one lowered none of 180 such states. In 139 defects, VASP's r²SCAN levels on the same structures differed by 0.02 eV on average (0.8% of the first layer's HSE06 gap). In 73 cases drawn at random, a wider search from another seed found a passivated form over 0.1 eV lower in r²SCAN for 21, by up to 3.44 eV (74% of its binding energy). In 69 cases, VASP's r²SCAN binding energy on the same structures differed by 0.03 eV on average (0.5%).", "notes": ["The stack was built round an H atom at this site, so a larger passivant may have less room than one that was there as the insulator grew.", "In each charge the search preferred forms in which the passivant stays as a cap on that atom. One with other bonds can be lower.", "In HSE06 the passivant isn't only a cap, as it also bonds to other atoms: in charge 0, −1 and −2, In5. Such a charge's energies aren't those of one bond.", "At a level outside the gap of In₀.₅Ga₀.₅As, one of the two charges would in time give its carrier to those bands. It stays at the defect here, since this thin cell's gap is wider or its own atoms hold it.", "Bare: In charge −1 it lies 0.8 Å into the amorphous Al₂O₃ from interface 2, the lower cation-terminated (001) face of In₀.₅Ga₀.₅As under Al₂O₃.", "With the passivant: The defect may have further levels in its own layer's wider gap, since a charge whose orbital lies in the bands of In₀.₅Ga₀.₅As can't be kept on it here."], "conventions": "Edges, levels and orbitals count from each functional's own valence edge of In₀.₅Ga₀.₅As, where that layer comes nearest to the bare defect. A built-in field makes that edge vary with depth, which moves any energy that changes the charge. A binding energy is what it takes to remove the passivant, and a reaction energy is negative where passivation gives energy off. A solid element has its r²SCAN structure, a dense k-mesh, and no spin unless it's Cr, Mn, Fe, Co or Ni. An energy at an edge or at mid-gap has the Fermi level there in In₀.₅Ga₀.₅As, and each defect in its lowest held charge. Atoms keep their numbers in the clean stack, added ones follow those, and z runs across the layers. Each near atom is at its periodic image nearest the defect, so a bond may cross the cell's edge. An IAO charge is an atom's charge in our DFT code's intrinsic atomic orbitals.", "band_edges_eV": {"HSE06": {"In₀.₅Ga₀.₅As": {"valence": 0.0, "conduction": 0.52}, "amorphous Al₂O₃": {"valence": -1.93, "conduction": 3.51}}, "HISS": {"In₀.₅Ga₀.₅As": {"valence": 0.0, "conduction": 0.84}, "amorphous Al₂O₃": {"valence": -2.41, "conduction": 4.09}}, "TASK": {"In₀.₅Ga₀.₅As": {"valence": 0.0, "conduction": 0.83}, "amorphous Al₂O₃": {"valence": -1.45, "conduction": 4.66}}, "r²SCAN": {"In₀.₅Ga₀.₅As": {"valence": 0.0, "conduction": 0.19}, "amorphous Al₂O₃": {"valence": -1.32, "conduction": 3.05}}, "G₀W₀ from HSE06, in the bulk crystal, on HSE06's scale, with no like correction to the defect's levels": {"known_error": "G₀W₀'s edges aren't shown to be better than the hybrids'. It has no vertex terms or vibrations, its gap of Si is 1.41 eV, or 26% over the 1.12 measured at room temperature, and a start from r²SCAN made seven crystals' gaps 6 to 15% narrower.", "In₀.₅Ga₀.₅As": {"valence": -0.53, "conduction": 0.14}}}, "binding_energy_eV": {"against a free SH radical": {"with both in charge 0": {"HSE06": 2.89, "HISS": 3.05, "r²SCAN": 3.06}, "with both in charge −1": {"HSE06": 2.64, "HISS": 2.84, "r²SCAN": 2.86}, "at the valence edge": {"HSE06": 1.71, "HISS": 1.66, "r²SCAN": 2.19}, "at mid-gap": {"HSE06": 1.97, "HISS": 2.08, "r²SCAN": 2.29}, "at the conduction edge": {"HSE06": 2.23, "HISS": 2.5, "r²SCAN": 2.38}}}, "reaction_energy_at_mid-gap_eV": {"exchanging atoms with orthorhombic S₈ and H₂ molecules": {"HSE06": -0.63, "HISS": -0.84, "r²SCAN": -0.85}, "from H₂S, giving off 1/2 H₂": {"HSE06": -0.2, "HISS": -0.34, "r²SCAN": -0.57}}, "effect on the gap of In₀.₅Ga₀.₅As": {"bare, it has the charge +1 across the gap, as a fixed charge or an ionised donor; with the passivant, it is neutral across the gap": ["HSE06", "HISS", "TASK", "r²SCAN"]}, "lowest_held_charges_as_the_Fermi_level_rises_through_that_gap": {"bare": {"HSE06": ["+1"], "HISS": ["+1"], "TASK": ["+1"], "r²SCAN": ["+1"]}, "passivated": {"HSE06": ["0"], "HISS": ["0"], "TASK": ["0"], "r²SCAN": ["0"]}}, "charge_transition_levels_eV": {"bare": {"+1/0, which are never the lowest together in HSE06": {"HSE06": 1.17, "HISS": 1.4, "TASK": 1.05, "r²SCAN": 0.87}, "+1/−1": {"HSE06": 1.04, "HISS": 1.29, "TASK": 1.03, "r²SCAN": 0.78}, "0/−1, which are never the lowest together in HSE06": {"HSE06": 0.91, "HISS": 1.18, "TASK": 1.01, "r²SCAN": 0.69}}, "passivated": {"0/−1": {"HSE06": 1.15, "HISS": 1.4, "TASK": 1.04, "r²SCAN": 0.88}, "−1/−2": {"HSE06": 1.35, "HISS": 1.63, "TASK": 1.36, "r²SCAN": 1.1}}}, "agreement_of_the_functionals": {"spread_of_the_binding_energy_at_mid-gap": "0.32 eV, or 16% of HSE06's binding energy", "all_give_the_reaction_with_the_elements_one_sign": true}, "bare_at_mid-gap_in_HSE06": [{"charge": "+1", "net_spin_moment_mu_B": 0, "atoms": [{"atom": "Ga2", "bonds_angstrom": {"O118": 1.803, "As9": 2.421, "As10": 2.498}, "bond_angles_degrees": [106.8, 119.2, 129.4], "iao_charge": 0.62, "iao_charge_in_the_clean_stack": 0.48}], "largest_move_of_a_host_atom_angstrom": {"within 5 Å": 0.54, "beyond": 0.13}, "included_correction_for_periodic_images_eV": 0.05}], "passivated_in_HSE06": [{"charge": "0", "net_spin_moment_mu_B": 0, "atoms": [{"atom": "S263", "bonds_angstrom": {"H264": 1.343, "Ga2": 2.334, "In5": 2.768}, "bond_angles_degrees": [98.6, 103.3, 137.3], "iao_charge": -0.14}, {"atom": "H264", "bonds_angstrom": {"S263": 1.343}, "iao_charge": 0.12}, {"atom": "Ga2", "bonds_angstrom": {"O118": 1.839, "S263": 2.334, "As9": 2.451, "As10": 2.51}, "bond_angles_degrees": [91.1, 95.1, 100.2, 119.6, 121.4, 126.3], "iao_charge": 0.51, "iao_charge_in_the_clean_stack": 0.48}], "new_bonds_angstrom": {"Ga2–S263": 2.33, "In5–S263": 2.77, "S263–H264": 1.34}, "largest_move_of_a_host_atom_angstrom": {"within 5 Å": 0.39, "beyond": 0.11}, "included_correction_for_periodic_images_eV": 0.0, "near_atoms_angstrom": {"S263": [0.25, -0.75, -0.14], "H264": [1.08, 0.12, -0.73], "Ga2": [-1.33, 0.63, 0.88], "As10": [0.48, 2.06, 1.87], "Al258": [-1.18, -1.45, -2.38], "O118": [-2.81, 1.23, -0.04], "O121": [-2.6, -1.29, -1.25], "O249": [-1.16, 0.42, -2.92], "O262": [0.63, -1.36, -2.9], "As9": [-2.35, -1.15, 2.22], "In5": [2.11, -2.64, 0.65], "O153": [1.93, 1.21, -2.66], "Al142": [0.55, 0.26, -3.49], "Al197": [-3.65, 0.13, -1.11], "O236": [-0.57, -3.26, -2.05], "In7": [2.65, 2.88, 0.3], "O125": [2.2, -3.1, -1.37], "O117": [3.97, 1.36, -0.7], "Al206": [1.27, 2.94, -3.01], "Al135": [3.68, 0.84, -2.43], "In17": [-3.94, 0.45, 3.49]}}, {"charge": "−1", "net_spin_moment_mu_B": 1, "atoms": [{"atom": "S263", "bonds_angstrom": {"H264": 1.343, "Ga2": 2.365, "In5": 2.791}, "bond_angles_degrees": [97.7, 103.1, 137.7], "iao_charge": -0.15}, {"atom": "H264", "bonds_angstrom": {"S263": 1.343}, "iao_charge": 0.12}, {"atom": "Ga2", "bonds_angstrom": {"O118": 1.845, "S263": 2.365, "As9": 2.453, "As10": 2.481}, "bond_angles_degrees": [93.3, 94.6, 99.4, 118.8, 122.4, 125.2], "iao_charge": 0.49, "iao_charge_in_the_clean_stack": 0.48}, {"atom": "In7", "bonds_angstrom": {"O127": 2.108, "O117": 2.373, "As15": 2.8, "As10": 2.923}, "bond_angles_degrees": [91.6, 98.4, 101.5, 108.3, 125.1, 129.2], "iao_charge": 0.61, "iao_charge_in_the_clean_stack": 0.82}], "new_bonds_angstrom": {"Ga2–S263": 2.36, "In5–S263": 2.79, "S263–H264": 1.34}, "largest_move_of_a_host_atom_angstrom": {"within 5 Å": 0.46, "beyond": 0.14}, "hirshfeld_spins": {"In7": 0.32, "As15": 0.11, "As10": 0.09, "O117": 0.08}, "hyperfine_couplings_MHz": [{"atom": "In7", "isotope": "In-115", "isotropic": 6659.6, "principal_values": [6616.1, 6628.9, 6733.9]}, {"atom": "As10", "isotope": "As-75", "isotropic": 503.8, "principal_values": [480.6, 490.3, 540.6]}, {"atom": "As15", "isotope": "As-75", "isotropic": 386.3, "principal_values": [351.2, 355.0, 452.8]}, {"atom": "Ga20", "isotope": "Ga-69", "isotropic": 295.2, "principal_values": [284.1, 285.8, 315.7]}], "localised_orbitals": [{"eV": 0.85, "spin": "up", "filling": 1.0, "share_on_the_near_atoms": 0.51, "largest_shares": {"In7": 0.27, "As15": 0.11, "As10": 0.09, "O117": 0.08}}], "included_correction_for_periodic_images_eV": 0.05}, {"charge": "−2", "net_spin_moment_mu_B": 0, "atoms": [{"atom": "S263", "bonds_angstrom": {"H264": 1.344, "Ga2": 2.393, "In5": 2.811}, "bond_angles_degrees": [96.4, 102.7, 138.0], "iao_charge": -0.17}, {"atom": "H264", "bonds_angstrom": {"S263": 1.344}, "iao_charge": 0.11}, {"atom": "Ga2", "bonds_angstrom": {"O118": 1.849, "S263": 2.393, "As9": 2.455, "As10": 2.464}, "bond_angles_degrees": [94.0, 95.8, 98.9, 116.5, 124.1, 124.3], "iao_charge": 0.48, "iao_charge_in_the_clean_stack": 0.48}], "new_bonds_angstrom": {"Ga2–S263": 2.39, "In5–S263": 2.81, "O165–Al213": 2.1, "S263–H264": 1.34}, "largest_move_of_a_host_atom_angstrom": {"within 5 Å": 0.52, "beyond": 0.24}, "localised_orbitals": [{"eV": 1.06, "spin": "both", "filling": 1.0, "share_on_the_near_atoms": 0.51, "largest_shares": {"In7": 0.28, "As15": 0.1, "As10": 0.09, "O117": 0.07}}], "included_correction_for_periodic_images_eV": 0.17}], "hydrogen's_vibrations_in_r²SCAN": {"charge": "0", "stretches_with_only_that_bond's_atoms_moving_per_cm": [{"bond": "S263–H264", "length_angstrom": 1.346, "with_H": {"harmonic": 2623, "anharmonic_fundamental": 2512}, "with_D": {"harmonic": 1883, "anharmonic_fundamental": 1826}}]}, "higher_forms_with_the_passivant": {"charge 0": {"r²SCAN": [{"eV_higher": 0.06, "net_spin_moment_mu_B": 0, "new_bonds_angstrom": {"Ga2–S263": 2.38, "In5–S263": 2.66, "S263–H264": 1.42}}, {"eV_higher": 0.19, "net_spin_moment_mu_B": 0, "new_bonds_angstrom": {"Ga2–S263": 2.34, "In5–S263": 2.75, "S263–H264": 1.35}}]}, "charge −1": {"r²SCAN": [{"eV_higher": 0.15, "net_spin_moment_mu_B": 1, "new_bonds_angstrom": {"Ga2–S263": 2.42, "In5–S263": 2.69, "S263–H264": 1.38}}]}, "charge −2": {"r²SCAN": [{"eV_higher": 0.22, "net_spin_moment_mu_B": 0, "new_bonds_angstrom": {"Ga2–S263": 2.4, "In5–S263": 2.78, "S263–H264": 1.35}}]}}, "charges_tried_and_not_held_with_the_passivant": {"r²SCAN": {"+2": "a hole lay in the stack's own filled states, wholly or in part", "+1": "a hole lay in the stack's own filled states, wholly or in part"}}, "run_times": ["r²SCAN relaxation in our DFT code, 9 runs (261 to 262 atoms): 120 to 683 s each on 16 vCPUs (AMD EPYC).", "search of the defect's forms with the learned potential PET-MAD, 3 runs (261 to 263 atoms): 159 to 518 s each on 16 vCPUs (AMD EPYC, Intel Xeon).", "r²SCAN single point with a search for lower states in our DFT code, 4 runs (261 to 262 atoms): 112 to 195 s each on 32 vCPUs (AMD EPYC).", "r²SCAN rough single points on the proposed forms in our DFT code, 6 runs (261 to 263 atoms): 149 to 279 s each on 16 vCPUs (AMD EPYC, AMD EPYC 9755, Intel Xeon, Intel Xeon 6975P-C).", "HSE06 relaxation in our DFT code (262 atoms): 330 s on 32 vCPUs (AMD EPYC).", "HSE06 single point with a search for lower states in our DFT code, 4 runs (261 to 262 atoms): 53 to 74 s each on one H200.", "HSE06 relaxation in our DFT code, 4 runs (261 atoms): 25 to 47 s each on one H200.", "HISS single point with a search for lower states in our DFT code, 3 runs (261 atoms): 65 to 90 s each on one H200.", "HISS single point with a search for lower states in our DFT code, 4 runs (262 to 263 atoms): 72 to 93 s each on one H100.", "TASK single point with a search for lower states in our DFT code, 4 runs (261 to 262 atoms): 115 to 219 s each on 32 vCPUs (AMD EPYC).", "r²SCAN relaxation in our DFT code, 19 runs (263 atoms): 13 to 27 s each on one H100.", "relaxations with a learned potential, and not DFT, 4 runs (263 atoms): 9 to 25 s each on one shared H100.", "r²SCAN single point with a search for lower states in our DFT code, 3 runs (263 atoms): 16 to 26 s each on one H100.", "HSE06 relaxation in our DFT code, 3 runs (263 atoms): 23 to 40 s each on one H100.", "HSE06 single point with a search for lower states in our DFT code, 3 runs (263 atoms): 55 to 76 s each on one H100.", "TASK single point with a search for lower states in our DFT code, 3 runs (263 atoms): 16 to 22 s each on one H100.", "r²SCAN displacements of hydrogen in our DFT code (263 atoms): 744 s on 16 vCPUs (AMD EPYC 9755)."]}